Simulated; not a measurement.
{"formula": "Ca(ClO4)2·4H2O", "space_group": "P-1", "property": "refractive index and optical absorption", "method": {"name": "r²SCAN+rVV10 by independent particles, moved to HSE06's gap, without excitons, local fields, phonons or spin–orbit coupling", "program": "dft", "known_error": "In our tests on 54 crystals with direct gaps over 1.2 eV, it missed the refractive index measured below the gap by 3% on average, while Abbe numbers were about a quarter too high, and absorption near the edge was often only half the measured."}, "notes": ["Local fields would lower the index and the absorption most for light polarised perpendicular to its chains.", "The onsets share the error of HSE06's gap. In our tests on 19 crystals other than halides to which it gave over 6 eV, HSE06 missed the measured gap, mostly an edge of absorption, by 0.65 eV on average, and was usually too narrow.", "The remaining notes are on the crystal's structure and ground state.", "The gap in r²SCAN+rVV10 is typically 20 to 30% too narrow, by our tests."], "structure": {"cell": {"a": 5.329, "b": 7.8, "c": 11.251, "alpha": 81.65, "beta": 90.4, "gamma": 89.54}, "sites": [["Ca", "2i", 0.0105, 0.2673, 0.2583], ["H", "2i", 0.1763, 0.5925, 0.3211], ["H", "2i", 0.1703, 0.996, 0.8827], ["H", "2i", 0.2955, 0.9403, 0.2881], ["H", "2i", 0.2956, 0.8278, 0.9486], ["H", "2i", 0.3153, 0.5875, 0.2018], ["H", "2i", 0.3153, 0.6847, 0.543], ["H", "2i", 0.4312, 0.5591, 0.6494], ["H", "2i", 0.4554, 0.0616, 0.1972], ["Cl", "2i", 0.1818, 0.1656, 0.5837], ["Cl", "2i", 0.2616, 0.3371, 0.9388], ["O", "2i", 0.069, 0.7737, 0.3909], ["O", "2i", 0.0667, 0.2243, 0.9066], ["O", "2i", 0.1852, 0.9777, 0.6051], ["O", "2i", 0.2398, 0.2245, 0.459], ["O", "2i", 0.2395, 0.3597, 0.0636], ["O", "2i", 0.2441, 0.5043, 0.8648], ["O", "2i", 0.2448, 0.886, 0.8695], ["O", "2i", 0.2618, 0.514, 0.2744], ["O", "2i", 0.2744, 0.6138, 0.6178], ["O", "2i", 0.287, 0.0453, 0.2308], ["O", "2i", 0.3645, 0.2311, 0.6594], ["O", "2i", 0.4934, 0.738, 0.0799]], "relaxed_in": "r²SCAN+rVV10", "starting_structure": "a calculated one from the Materials Project"}, "values": {"refractive_index_at_long_wavelengths": 1.55, "electronic_permittivity": 2.4, "refractive_index_at_589_nm": 1.56, "refractive_index_at_589_nm_by_polarisation": {"at 47° from c": 1.55, "at 32° from a": 1.56, "at 42° from b": 1.57}, "birefringence_at_long_wavelengths": 0.019, "birefringence_at_589_nm": 0.018, "abbe_number": 80, "onset_of_direct_absorption_at_1_per_μm_eV": 8.33, "onset_above_band_gap_eV": 0.65, "onset_of_direct_absorption_at_10_per_μm_eV": 9.17, "direct_absorption_at_589_nm_per_μm": 0, "efficiency_of_an_ideal_solar_cell_0.5_μm_thick_by_direct_absorption_percent": 0.0}, "ground_state": {"method": "r²SCAN+rVV10", "program": "dft", "energy_above_hull_meV_per_atom": 30, "magnetic_order": "none"}, "notes_on_the_results": {"notes": ["Every transition is moved up by 1.39 eV, which makes the least direct gap 7.72 eV, as in HSE06. The band gap in HSE06 is 7.69 eV, and without phonons nothing is absorbed between the two.", "The transition across r²SCAN+rVV10's least direct gap, at Γ, is forbidden or nearly so: its Kane energy 2|p|²/m is under 0.01 eV. The first transition at that point whose mean Kane energy is 1 eV or more lies 1.69 eV higher.", "Direct absorption that is under 1 per μm, but can still matter in a thick piece, begins at the least direct gap of 7.72 eV.", "Some polarisation reaches 1 per μm at 8.26 eV, and at 8.67 eV all of them do, a spread of 0.41 eV. The first polarisation lies at 32° from b and the last at 25° from a, 87° apart.", "Up to 15 eV, the mean ε₂, smoothed by 0.1 eV, has peaks of 3.4 at 10.1 eV and 2.9 at 12.4 eV."]}, "run_times": {"this_property": ["HSE06 single point with band energies (46 atoms, 12 k-points, bands at 4 k-points): 27 s on 16 vCPUs (AMD EPYC).", "r²SCAN+rVV10 single point with independent-particle optics (46 atoms, 36 k-points, 18-point k-mesh for the optics, 233 bands, k·p interpolation between the k-points): 40 s on 16 vCPUs (AMD EPYC).", "r²SCAN+rVV10 single point with independent-particle optics (46 atoms, 36 k-points, 1 k-point for the optics, 91 empty bands): 23 s on 16 vCPUs (AMD EPYC).", "Together these used 24 vCPU-minutes."]}}